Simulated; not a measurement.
{"material": "amorphous SiO₂/largely crystalline HfO₂ with an oxide layer of 75% La and 25% P", "family": "dipole layers between amorphous silica and largely crystalline hafnia", "design": {"dopant": "La", "codopant": "P", "share": 25}, "added_cations_1e14_per_cm2": {"La": 5.44, "P": 1.81}, "method": "Learned potentials made this structure. NEP89 quenched the two films, and PET-MAD relaxed them, and then, with every mass set to 25 u, melted the middle of the stack at 5000 K, held it at 3200 K for 4.5 ps, cooled it to 1400 K in 9 ps and then to 100 K, and relaxed it. r²SCAN at 500 eV (PAW, Γ point, dipole correction) then relaxed it for up to 12 steps, towards 0.12 eV/Å. Atoms tagged 0 stayed where the potentials put them, and those tagged 2 moved as one body. The undoped stacks' and crystalline oxides' values were calculated beforehand in the DFT code, with the same PAW files. A threshold shift is the vacuum step of a blank, which is the same stack with a layer of HfO₂, less this stack's. In trials with P alone, no chain of bonds joined the silica to the hafnia in 3 of 16 cells. The shift of such a cell is that of two separate faces with the oxide between them, and not of a bonded gate stack.", "check_against_measurements": "This method missed its check: for six elements, differences between mean shifts were 0.32 V off, where 0.25 was allowed and predicting no change gives 0.44. That supports a large change's direction, and not its size. The other quantities are unchecked. No measured shift was compared for P.", "limits": "There is no silicon channel, gate metal or fixed charge, and the layer was put at the interface by hand. The potentials have no explicit long-range electrostatics. PET-MAD's energies favour large dipoles more than r²SCAN's do, so it probably exaggerates differences between layers. The slab's free faces can set its gap. The melt's height is fixed by an assumed volume for each oxide, which the added thickness mostly repeats.", "note": "This is one small glass. Its step scatters from glass to glass by 0.6 to 1.2 V, depending on the layer, so only the mean of many is a prediction. A state's shares are as the DFT code divides it among the atoms, and another division would give other shares.", "zero_of_the_shifts": "The blank only adds HfO₂ to HfO₂, which should shift nothing, yet its vacuum step lies 0.26 ± 0.05 V from that of the stack with no layer, for an unknown cause. So the zero of these shifts is unsure by about that much, and those from the blank were mostly more negative than the measured ones.", "threshold_shift_of_all_cells_V": {"mean": -0.515, "standard_error": 0.074, "cells": 128, "mean_from_the_stack_with_no_layer": -0.25}, "r2SCAN": {"vacuum_step_hafnia_less_silica_eV": -1.731, "slab_gap_eV": 3.527, "highest_filled_state_shares": {"Si": 0.03, "O": 0.97, "Hf": 0.0, "La": 0.0, "P": 0.0}, "lowest_empty_state_shares": {"Si": 0.0, "O": 0.41, "Hf": 0.58, "La": 0.01, "P": 0.0}, "threshold_shift_V": 0.204, "largest_force_left_eV_per_angstrom": 0.057, "dopants": {"La": {"effective_coordination_number": 5.01, "oxygen_bond_angstrom": 2.39, "share_of_its_oxygens_on_Si": 0.37, "share_of_its_oxygens_on_Hf": 0.63}, "P": {"effective_coordination_number": 3.92, "oxygen_bond_angstrom": 1.536, "share_of_its_oxygens_on_Si": 0.12, "share_of_its_oxygens_on_Hf": 0.5}}, "Si_O_Si_bridges": 42, "oxygens_on_one_Si": 12, "O_O_bonds": 0}, "structure_from_the_learned_potentials": {"cell_angstrom": [10.5, 10.5, 30.0], "elements": "Si Si O O Si O Si O Si Si O O O O O O Si O O Si O O Si O O O O O Si O O O O Si O O Si Si O O Si O Si Si O O Si Si O O O O O O Si O O O O O O O Si O O Si O Si Si O O Si O O O Hf Hf O Hf Hf O Hf Hf O O O O O O Hf O O O O O O O O O Hf Hf O O O Hf Hf O O O Hf O O O O Hf O Hf O O Hf Hf O Hf Hf Hf Hf O O O O O Hf O Hf O O O O O Hf O O O Hf O O La La O O La O La O O O O P O O O O O La P La", "tags": "1010111100011110001000011011000000011001111000111010100111000110000100011122122211121221221112212221211211121222212111221211212111222211212111221111111111111111111111", "positions_angstrom": [[3.029, 4.741, 11.697], [3.743, 7.962, 6.246], [4.676, 3.513, 15.552], [6.683, 7.696, 8.141], [10.351, 4.729, 11.87], [1.214, 7.702, 9.666], [4.524, 10.2, 10.001], [2.695, 5.604, 9.211], [7.82, 4.75, 7.299], [2.595, 2.684, 7.576], [5.491, 1.182, 6.412], [3.533, 3.921, 13.036], [10.018, 7.927, 16.731], [7.267, 1.861, 11.478], [3.484, 9.221, 10.655], [7.615, 5.301, 8.818], [2.109, 6.927, 8.556], [10.08, 1.79, 8.412], [6.956, 6.864, 10.521], [6.416, 6.373, 9.026], [4.412, 10.348, 8.374], [3.906, 3.559, 7.895], [4.159, 0.345, 6.838], [8.862, 6.432, 14.655], [3.467, 5.691, 15.144], [9.396, 4.462, 7.136], [4.582, 1.224, 10.749], [6.157, 10.003, 10.397], [6.806, 7.455, 6.529], [1.114, 6.364, 7.424], [6.284, 1.548, 8.909], [2.072, 2.208, 9.012], [2.573, 7.153, 5.394], [4.028, 4.717, 9.016], [5.128, 5.672, 8.363], [0.686, 1.426, 11.053], [10.436, 8.707, 9.431], [6.64, 1.864, 7.344], [7.368, 5.939, 6.274], [3.112, 6.293, 11.968], [3.43, 4.12, 14.66], [7.389, 3.705, 13.446], [8.267, 7.897, 14.189], [9.496, 8.738, 6.601], [3.752, 9.564, 5.946], [1.523, 3.654, 6.902], [8.225, 2.698, 12.523], [0.756, 1.29, 9.465], [4.122, 4.21, 10.559], [0.493, 5.216, 5.206], [7.986, 7.751, 12.632], [6.892, 3.44, 7.066], [2.087, 3.243, 14.972], [9.544, 8.254, 8.162], [1.056, 6.641, 5.832], [9.404, 3.436, 11.638], [9.358, 8.469, 10.622], [0.646, 10.146, 9.268], [3.296, 7.754, 7.81], [2.926, 1.389, 6.685], [8.011, 1.134, 6.946], [9.537, 6.013, 11.303], [10.462, 5.955, 14.634], [10.473, 7.84, 5.649], [5.292, 7.533, 5.914], [9.605, 1.288, 6.918], [10.063, 10.273, 6.536], [6.222, 1.161, 10.479], [0.107, 3.94, 6.198], [7.954, 8.522, 6.059], [10.096, 2.412, 5.81], [8.423, 7.238, 11.175], [5.476, 3.898, 18.846], [5.57, 2.33, 21.121], [1.758, 4.029, 22.977], [8.478, 0.528, 24.359], [9.451, 2.947, 19.97], [4.476, 7.534, 22.783], [3.231, 0.53, 24.368], [5.892, 2.28, 23.258], [0.578, 2.187, 21.035], [1.415, 0.376, 20.664], [5.253, 2.546, 17.386], [9.729, 4.032, 22.772], [1.432, 10.067, 13.893], [9.728, 0.531, 22.776], [4.527, 2.283, 24.735], [5.876, 9.259, 21.001], [4.477, 0.534, 22.78], [0.645, 5.78, 23.258], [0.808, 7.269, 14.213], [0.404, 5.823, 21.21], [0.727, 7.131, 19.108], [9.726, 7.531, 22.773], [1.757, 7.532, 22.978], [3.388, 1.782, 17.334], [9.775, 2.283, 24.733], [7.335, 9.281, 24.782], [7.335, 5.776, 24.787], [6.98, 5.508, 18.837], [5.892, 9.28, 23.26], [0.033, 4.81, 13.499], [5.6, 5.977, 17.267], [2.084, 2.28, 24.794], [9.979, 7.463, 20.634], [9.908, 6.279, 17.688], [2.794, 3.579, 19.854], [2.086, 9.281, 24.793], [0.476, 9.198, 21.134], [3.23, 7.53, 24.37], [7.007, 0.53, 22.967], [4.477, 4.037, 22.783], [1.757, 0.53, 22.98], [3.379, 5.94, 20.847], [0.644, 2.28, 23.262], [8.182, 5.313, 17.247], [3.769, 6.752, 16.871], [5.882, 5.968, 20.702], [9.776, 9.276, 24.733], [8.481, 7.526, 24.359], [1.792, 5.406, 19.736], [7.334, 2.278, 24.782], [6.407, 0.706, 20.338], [4.668, 7.578, 20.637], [0.643, 9.279, 23.261], [0.706, 8.93, 15.445], [7.007, 4.03, 22.968], [3.17, 10.405, 20.148], [6.123, 10.24, 14.932], [7.998, 4.203, 19.894], [7.004, 7.528, 22.975], [3.23, 4.03, 24.369], [9.776, 5.777, 24.73], [8.48, 4.027, 24.358], [0.15, 4.442, 18.857], [5.696, 0.849, 18.497], [4.527, 5.781, 24.744], [9.091, 9.194, 14.61], [2.084, 5.781, 24.789], [4.493, 4.07, 20.632], [0.3, 0.466, 16.343], [4.06, 7.815, 18.814], [4.529, 9.283, 24.739], [5.89, 5.778, 23.266], [8.227, 1.38, 20.203], [0.777, 10.488, 18.731], [1.596, 3.306, 17.2], [3.483, 10.012, 17.897], [6.762, 7.792, 14.89], [0.274, 5.285, 16.073], [6.81, 4.852, 15.309], [9.077, 1.689, 13.522], [2.636, 8.351, 12.507], [2.596, 5.457, 17.857], [8.818, 10.406, 17.75], [4.578, 8.541, 13.854], [8.526, 6.933, 19.357], [5.539, 8.834, 14.965], [4.946, 8.564, 16.351], [1.394, 4.361, 11.42], [6.993, 2.633, 16.422], [2.342, 8.382, 16.476], [10.075, 2.053, 18.127], [0.976, 1.716, 13.178], [10.176, 0.526, 17.777], [8.075, 0.806, 15.482]]}, "structure_after_r2SCAN": {"cell_angstrom": [10.5, 10.5, 30.0], "elements": "Si Si O O Si O Si O Si Si O O O O O O Si O O Si O O Si O O O O O Si O O O O Si O O Si Si O O Si O Si Si O O Si Si O O O O O O Si O O O O O O O Si O O Si O Si Si O O Si O O O Hf Hf O Hf Hf O Hf Hf O O O O O O Hf O O O O O O O O O Hf Hf O O O Hf Hf O O O Hf O O O O Hf O Hf O O Hf Hf O Hf Hf Hf Hf O O O O O Hf O Hf O O O O O Hf O O O Hf O O La La O O La O La O O O O P O O O O O La P La", "tags": "1010111100011110001000011011000000011001111000111010100111000110000100011122122211121221221112212221211211121222212111221211212111222211212111221111111111111111111111", "positions_angstrom": [[2.85, 4.722, 11.644], [3.743, 7.962, 6.246], [4.301, 3.486, 15.494], [6.683, 7.696, 8.141], [10.179, 4.749, 11.816], [1.189, 7.696, 9.667], [4.477, 10.152, 9.995], [2.696, 5.61, 9.202], [7.82, 4.75, 7.299], [2.595, 2.684, 7.576], [5.491, 1.182, 6.412], [3.205, 3.858, 13.011], [9.626, 7.874, 16.654], [7.153, 1.826, 11.486], [3.43, 9.17, 10.627], [7.615, 5.301, 8.818], [2.109, 6.927, 8.556], [10.08, 1.79, 8.412], [6.876, 6.875, 10.518], [6.416, 6.373, 9.026], [4.412, 10.348, 8.374], [3.906, 3.559, 7.895], [4.159, 0.345, 6.838], [8.489, 6.404, 14.548], [3.02, 5.649, 15.122], [9.396, 4.462, 7.136], [4.522, 1.179, 10.714], [6.111, 9.966, 10.38], [6.806, 7.455, 6.529], [1.114, 6.364, 7.424], [6.284, 1.548, 8.909], [2.072, 2.208, 9.012], [2.573, 7.153, 5.394], [4.028, 4.717, 9.016], [5.128, 5.672, 8.363], [0.612, 1.5, 11.039], [10.415, 8.719, 9.436], [6.64, 1.864, 7.344], [7.368, 5.939, 6.274], [3.004, 6.258, 11.97], [3.045, 4.091, 14.626], [7.218, 3.575, 13.519], [7.919, 7.908, 14.152], [9.496, 8.738, 6.601], [3.752, 9.564, 5.946], [1.523, 3.654, 6.902], [8.094, 2.691, 12.501], [0.747, 1.309, 9.469], [4.018, 4.187, 10.567], [0.493, 5.216, 5.206], [7.802, 7.885, 12.569], [6.892, 3.44, 7.066], [1.715, 3.213, 14.955], [9.544, 8.254, 8.162], [1.056, 6.641, 5.832], [9.18, 3.497, 11.572], [9.316, 8.515, 10.619], [0.641, 10.154, 9.301], [3.296, 7.754, 7.81], [2.926, 1.389, 6.685], [8.011, 1.134, 6.946], [9.411, 6.084, 11.31], [10.092, 5.926, 14.578], [10.473, 7.84, 5.649], [5.292, 7.533, 5.914], [9.605, 1.288, 6.918], [10.063, 10.273, 6.536], [6.156, 1.12, 10.456], [0.107, 3.94, 6.198], [7.954, 8.522, 6.059], [10.096, 2.412, 5.81], [8.325, 7.316, 11.165], [4.907, 3.873, 18.782], [4.937, 2.313, 21.072], [1.046, 4.019, 22.926], [7.765, 0.517, 24.308], [8.856, 2.892, 19.822], [3.764, 7.523, 22.732], [2.518, 0.52, 24.317], [5.179, 2.269, 23.207], [-0.077, 2.155, 20.963], [0.824, 0.352, 20.629], [4.808, 2.508, 17.338], [9.016, 4.022, 22.722], [1.153, 9.982, 13.838], [9.015, 0.52, 22.726], [3.814, 2.273, 24.684], [5.252, 9.24, 20.978], [3.764, 0.523, 22.73], [-0.068, 5.77, 23.208], [0.445, 7.248, 14.193], [-0.246, 5.807, 21.16], [0.143, 7.126, 19.091], [9.013, 7.521, 22.722], [1.045, 7.522, 22.927], [2.928, 1.782, 17.255], [9.063, 2.272, 24.682], [6.623, 9.27, 24.731], [6.622, 5.765, 24.736], [6.435, 5.514, 18.774], [5.179, 9.27, 23.21], [-0.183, 4.8, 13.447], [5.092, 5.939, 17.216], [1.372, 2.27, 24.743], [9.358, 7.46, 20.569], [9.396, 6.254, 17.612], [2.2, 3.561, 19.797], [1.373, 9.27, 24.742], [-0.17, 9.2, 21.085], [2.517, 7.52, 24.319], [6.294, 0.519, 22.916], [3.764, 4.027, 22.732], [1.044, 0.52, 22.929], [2.774, 5.932, 20.799], [-0.068, 2.269, 23.211], [7.659, 5.318, 17.184], [3.274, 6.744, 16.836], [5.275, 5.945, 20.643], [9.064, 9.266, 24.682], [7.768, 7.516, 24.308], [1.182, 5.392, 19.714], [6.621, 2.267, 24.731], [5.805, 0.68, 20.331], [4.062, 7.55, 20.59], [-0.069, 9.269, 23.21], [0.311, 8.916, 15.37], [6.295, 4.02, 22.917], [2.571, 10.334, 20.126], [5.755, 10.226, 14.94], [7.425, 4.167, 19.806], [6.291, 7.518, 22.924], [2.517, 4.019, 24.318], [9.063, 5.767, 24.679], [7.767, 4.017, 24.307], [-0.408, 4.419, 18.786], [5.148, 0.808, 18.483], [3.814, 5.77, 24.694], [8.716, 9.209, 14.626], [1.371, 5.77, 24.738], [3.907, 4.061, 20.551], [-0.074, 0.478, 16.265], [3.568, 7.799, 18.747], [3.816, 9.272, 24.688], [5.177, 5.767, 23.215], [7.622, 1.332, 20.107], [0.238, 10.516, 18.68], [1.136, 3.304, 17.174], [3.008, 10.017, 17.865], [6.391, 7.778, 14.799], [-0.201, 5.233, 16.028], [6.399, 4.826, 15.249], [8.968, 1.676, 13.462], [2.363, 8.305, 12.384], [2.042, 5.502, 17.848], [8.359, 10.386, 17.546], [4.215, 8.567, 13.81], [7.931, 6.935, 19.286], [5.167, 8.821, 14.938], [4.547, 8.519, 16.303], [1.21, 4.429, 11.322], [6.576, 2.619, 16.431], [1.918, 8.393, 16.459], [9.538, 2.051, 17.984], [0.83, 1.66, 13.204], [9.701, 0.526, 17.65], [7.683, 0.901, 15.319]]}, "run_times": ["melt and quench of 2 cells with the learned potential PET-MAD, 64 runs (166 atoms): 2,518 to 6,995 s each on 4 vCPUs (AMD EPYC, Intel Xeon).", "r²SCAN relaxation, 128 runs (166 atoms): 120 to 967 s each on 16 vCPUs (AMD EPYC, Intel Xeon).", "HSE06 single point, 4 runs (166 atoms): 465 to 1,938 s each on 16 vCPUs (AMD EPYC, Intel Xeon)."]}